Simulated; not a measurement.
{"formula": "CsScP2SeS6", "space_group": "C2", "property": "spin–orbit splittings at the band edges", "method": {"name": "r²SCAN with spin–orbit coupling", "program": "our DFT code", "known_error": "In our tests on 11 semiconductors with no atom heavier than tellurium, r²SCAN's split-off energies were typically 5% under the measured ones (in Carrier and Wei, arXiv:cond-mat/0403409), while its gaps are usually too narrow, and its spin splittings have had only one test against measurement (Sakano et al., arXiv:1205.3005)."}, "notes": ["The bands, and so the gap, were made self-consistent with spin–orbit coupling, with no atom moved.", "Coordinates of k are in the reciprocal axes of the conventional cell.", "The remaining notes are on the crystal's structure and ground state.", "The gap in r²SCAN+rVV10 is typically 20 to 30% too narrow, by our tests."], "structure": {"cell": {"a": 8.87, "b": 9.743, "c": 6.793, "beta": 97.7}, "sites": [["Cs", "2a", 0, 0, 0], ["Sc", "2b", 0, 0.6196, 0.5], ["P", "4c", 0.1994, 0.266, 0.5906], ["Se", "2b", 0, 0.1184, 0.5], ["S", "4c", 0.1285, 0.4297, 0.7348], ["S", "4c", 0.1611, 0.6499, 0.2148], ["S", "4c", 0.1988, 0.7973, 0.6542]], "relaxed_in": "r²SCAN+rVV10", "starting_structure": "a calculated one from the Open Quantum Materials Database"}, "values": {"r²SCAN_gap_without_the_coupling_eV": 2.21, "r²SCAN_gap_with_the_coupling_eV": 2.2, "valence_top_at": "near k = (0, 0.17, 0)", "conduction_bottom_at": "Γ", "valence_spin_splitting_meV": 13, "valence_spin_splitting_coefficient_α_eV_Å": 0.1, "conduction_spin_splitting_meV": 0, "conduction_spin_splitting_coefficient_α_eV_Å": 0.13}, "ground_state": {"method": "r²SCAN+rVV10", "program": "our DFT code", "energy_above_hull_meV_per_atom": 0, "magnetic_order": "none"}, "repeats": [{"of": "a study of the band edges with spin–orbit coupling", "report": ["VASP calculated the crystal again in r²SCAN with spin–orbit coupling, self-consistently and with no atom moved. VASP's levels were taken at the k-points of our DFT code's edges. The bands without the coupling are our DFT code's, and so is the finding of which levels have opposed spins.", "Band gap with the coupling: 2.20 eV, indirect, from a point near k = (0, 0.17, 0) to Γ. At the conduction edge's k-point the direct gap is only 5.5 meV wider. Here k is in the reciprocal axes of the conventional cell.", "Without the coupling, neither edge is a threefold level that lies clear of the other bands, so no split-off energy is given.", "Spins at the valence edge: the band's two branches lie 13 meV apart. The edge lies 0.107 Å⁻¹ from Γ, where time reversal makes them meet, and 5.5 meV higher than the band there. Near Γ they part by 2αk, with a linear coefficient α of 0.10 eV Å along [3 0 −1], 0.06 along [0 1 0], and next to nothing at right angles to both.", "Spins at the conduction edge: the band's two branches lie within 1 meV of each other. Near Γ they part by 2αk, with a linear coefficient α of 0.13 eV Å roughly along [3 0 1] and next to nothing across it."]}], "notes_on_the_results": {"notes": ["Without the coupling, neither edge is a threefold level that lies clear of the other bands, so no split-off energy is given.", "Spins at the valence edge: the band's two branches lie 13 meV apart. The edge lies 0.107 Å⁻¹ from Γ, where time reversal makes them meet, and 5.5 meV higher than the band there. Near Γ they part by 2αk, with a linear coefficient α of 0.10 eV Å roughly along [3 0 −1], 0.06 along [0 1 0], and next to nothing at right angles to both. The spins mix Rashba's pattern with Dresselhaus's. Their component along any one axis makes up at most 70% of their squared length, with each direction of k weighted by its splitting squared. Rashba's pattern makes up 16% of the spins' squared length, with the same weights.", "Spins at the conduction edge: the band's two branches lie within 1 meV of each other. Near Γ they part by 2αk, with a linear coefficient α of 0.13 eV Å roughly along [3 0 1] and next to nothing across it. The spins keep mostly to one axis, along [1 0 −2]. Their component along it makes up 100% of their squared length, with each direction of k weighted by its splitting squared. Rashba's pattern makes up 37% of the spins' squared length, with the same weights."]}, "run_times": {"this_property": ["Our DFT code, r²SCAN single point, 2 runs (11 atoms): 7 s (36 k-points) and 17 s (150 k-points) on 4 vCPUs (AMD EPYC).", "Our DFT code, r²SCAN single point with band energies (11 atoms, 36 k-points, bands at 84 k-points): 7 s on 16 vCPUs (AMD EPYC).", "Our DFT code, r²SCAN single point with band energies (11 atoms, 36 k-points, bands at 5 k-points): 17 s on 4 vCPUs (Intel Xeon).", "Our DFT code, r²SCAN+SOC single point with band energies (11 atoms, 36 k-points, with a search for the band edges over many further k-points): 24 s on 16 vCPUs (AMD EPYC).", "Together these used 11 vCPU-minutes."]}}